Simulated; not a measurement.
{"formula": "BeBr2", "space_group": "Ibam", "property": "Bader charges", "method": {"name": "r²SCAN+rVV10, with Bader's analysis of the density", "program": "our DFT code", "known_error": "In our tests on over 100 crystals, our DFT code's and VASP's mean charges of an element differed by 0.01 e in the median, and by about 0.3 e at most, in perchlorates, where our DFT code's match a calculation with all the electrons."}, "notes": ["A Bader charge is not an oxidation state: in a salt it's usually smaller, and in an alloy it also counts how the atoms share the space.", "Our own script averages the atoms' charges, and gives any maximum of the density on a bond between two like atoms of a non-metal or metalloid to those atoms.", "The remaining notes are on the crystal's structure and ground state.", "The gap of a halide in r²SCAN+rVV10 is typically 25 to 35% too narrow, by our tests."], "caution": "The crystal's structure or ground state is in some doubt; see the notes after the results.", "values": {"mean_charges_e": {"Be": 1.69, "Br": -0.84}, "mean_basin_volumes_Å3": {"Be": 2.1, "Br": 38.2}}, "structure": {"cell": {"a": 5.492, "b": 10.362, "c": 5.52}, "sites": [["Be", "4a", 0, 0, 0.25], ["Br", "8j", 0.2185, 0.1162, 0]], "relaxed_in": "r²SCAN+rVV10", "starting_structure": "a measured one from the Crystallography Open Database"}, "ground_state": {"method": "r²SCAN+rVV10", "program": "our DFT code", "energy_above_hull_meV_per_atom": 0, "magnetic_order": "none"}, "notes_on_the_results": {"notes": ["The remaining notes are on the crystal's structure and ground state.", "Learned potentials relaxed some other structures of this formula and put them higher, and DFT didn't calculate them, so one may still be lower."]}, "run_times": {"this_property": ["Our DFT code, r²SCAN+rVV10 single point with Bader charges (6 atoms, 245 k-points): 11 s on 4 vCPUs (AMD EPYC)."]}}